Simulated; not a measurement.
{"formula": "Sr2IrAu3Sn4", "space_group": "P-4m2", "property": "Bader charges", "method": {"name": "r²SCAN, with Bader's analysis of the density", "program": "our DFT code", "known_error": "In our tests on over 100 crystals, our DFT code's and VASP's mean charges of an element differed by 0.01 e in the median, and by about 0.3 e at most, in perchlorates, where our DFT code's match a calculation with all the electrons."}, "notes": ["Sites are numbered by element in the order of the structure's list, and are given only where an element's atoms differ by 0.05 e or more.", "A Bader charge is not an oxidation state: in a salt it's usually smaller, and in an alloy it also counts how the atoms share the space.", "Our own script averages the atoms' charges, and gives any maximum of the density on a bond between two like atoms of a non-metal or metalloid to those atoms.", "Electrons between the atoms, as in an electride, count as an atom's unless the density has a maximum there.", "The values leave out spin–orbit coupling."], "structure": {"cell": {"a": 4.668, "c": 11.219}, "sites": [["Sr", "2g", 0, 0.5, 0.2395], ["Ir", "1a", 0, 0, 0], ["Au", "1b", 0.5, 0.5, 0], ["Au", "2g", 0, 0.5, 0.6412], ["Sn", "1c", 0.5, 0.5, 0.5], ["Sn", "1d", 0, 0, 0.5], ["Sn", "2g", 0, 0.5, 0.8809]], "relaxed_in": "r²SCAN", "starting_structure": "a calculated one from the Alexandria database"}, "values": {"mean_charges_e": {"Sr": 1.46, "Ir": -1.12, "Au": -1.06, "Sn": 0.34}, "charges_of_unlike_sites_e": {"Au1": -0.86, "Au2": -1.15, "Sn1": 0.26, "Sn2": 0.25, "Sn3": 0.43}, "mean_basin_volumes_Å3": {"Sr": 19.9, "Ir": 27.1, "Au": 28.0, "Sn": 23.4}}, "ground_state": {"method": "r²SCAN", "program": "our DFT code", "energy_above_hull_meV_per_atom": 72, "magnetic_order": "none"}, "repeats": [{"of": "Bader's analysis", "report": ["The program critic2 divided VASP's r²SCAN density of our DFT code's structure among the atoms by Bader's method.", "Bader charges, in e, as each element's mean: Sr +1.45, Ir −1.13, Au −1.06 and Sn +0.35.", "Where an element's atoms differ, their charges by site are: Au1 −0.87, Au2 −1.15, Sn1 +0.26, Sn2 +0.25 and Sn3 +0.45."]}], "run_times": {"this_property": ["Our DFT code, r²SCAN single point with Bader charges (10 atoms, 384 k-points): 65 s on 4 vCPUs (Intel Xeon)."]}}